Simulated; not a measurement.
{"formula": "RbCaFe4As4", "space_group": "P4/mmm", "property": "a calculation that gave no result", "of": {"calculation": "the Boltzmann equation for a magnet"}, "method": {"name": "An attempt at harmonic phonons and their coupling to each spin's electrons by linear response in PBEsol, without spin–orbit coupling, and then at the Boltzmann equation", "program": "dft"}, "notes": ["The remaining notes are on the crystal's structure and ground state.", "r²SCAN puts the magnetic metals Cr, Fe and Co too low in energy beside many of their compounds, so one that has been made can seem unstable, most of all where that element is among its competing phases.", "In square sheets of Fe in tetrahedra, r²SCAN gives moments that are too large, and often a gap. Real crystals with such sheets are mostly metals, with smaller moments or, as in FeSe and LiFeAs, no magnetic order.", "r²SCAN can give a metal moments that are too large, or that the real one lacks, and can choose the wrong order."], "caution": "The crystal's structure or ground state is in some doubt; see the notes after the results.", "structure": {"cell": {"a": 3.911, "c": 13.468}, "sites": [["Rb", "1a", 0, 0, 0], ["Ca", "1d", 0.5, 0.5, 0.5], ["Fe", "4i", 0, 0.5, 0.272], ["As", "2g", 0, 0, 0.3804], ["As", "2h", 0.5, 0.5, 0.1669]], "relaxed_in": "r²SCAN", "starting_structure": "a calculated one from the Materials Project"}, "ground_state": {"method": "r²SCAN", "program": "dft", "energy_above_hull_meV_per_atom": 25, "magnetic_order": "antiferromagnetic"}, "notes_on_the_results": {"notes": ["It was stopped before it finished.", "The remaining notes are on the crystal's structure and ground state.", "In its magnetic order, a distortion strains the crystal by up to 1.7%, which is averaged out in the structure that is given."]}, "run_times": {"this_calculation": ["PBEsol single point (20 atoms, 24 k-points, spin-polarised): 18 s on 4 vCPUs (AMD EPYC).", "PBEsol single point (20 atoms, 252 k-points, spin-polarised): 18 s on 16 vCPUs (AMD EPYC).", "PBEsol relaxation, 2 runs (20 atoms, 100 k-points, spin-polarised): 15 s (2 steps) and 30 s (8 steps) on 16 vCPUs.", "PBEsol DFPT electron–phonon coupling with its ground state and Boltzmann resistivity, unfinished (20 atoms, 243 k-points, 9-point q-mesh, spin-polarised): 20 h on 60 vCPUs (Intel Xeon).", "Together these used 1200 vCPU-hours."]}}